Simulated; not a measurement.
{"formula": "Li3NbSe4", "space_group": "Pmn2_1", "property": "orbital make-up of the electronic states", "method": {"name": "r²SCAN+rVV10, with Löwdin's projections of the states", "program": "our DFT code", "known_error": "In our tests on 61 crystals, our DFT code and VASP agreed within 0.05 eV on a centre and 1 point on a share nine times in ten, but another choice of orbitals often changes a share by 10 to 60% of itself, and typically moves a centre by 0.1 eV, or by 0.3 for an early metal's d and 0.7 for a metal's p."}, "notes": ["Our DFT code projects the states on free atoms' orbitals, made orthogonal by Löwdin's method, and our own script averages over energy, so counts and shares are approximate.", "A shell's centre is the mean energy of the middle 80% of its filled states, over all its element's atoms, and its marks are the means around their 10% and 90% points. Its count includes its share of the bonds, so a formally empty shell has one too.", "Energies are from the valence-band top, and states are counted down to −17 eV. A shell may have gaps between its marks, so its centre is a mean and needn't be a level. Weight in a distant band can pull a mark far out, and the centre too.", "The shares of the highest filled and the lowest empty state are means over any states that are degenerate with them. Those within 0.3 eV can differ, since a flatter band nearby can outweigh that state.", "The rest of the states lies in shells that aren't named, such as most elements' outer s, or in no orbital, as between the atoms. Most metals' empty p shells aren't projected on, so their neighbours' counts and shares take in part of that weight.", "These states are calculated without spin–orbit coupling, which would split Se 4p.", "The remaining notes are on the crystal's structure and ground state.", "The gap in r²SCAN+rVV10 is typically 20 to 30% too narrow, by our tests."], "values": {"filled_shells": {"Nb 4d": {"electrons_per_atom": 3.8, "centre_eV": null, "lower_mark_eV": null, "upper_mark_eV": -1.2}, "Se 4p": {"electrons_per_atom": 4.8, "centre_eV": -1.47, "lower_mark_eV": -2.6, "upper_mark_eV": -0.3}}, "shares_within_0.3_eV_of_the_valence_band_top_percent": {"Se 4p": 97, "Nb 4d": 1, "the rest": 2}, "shares_within_0.3_eV_of_the_conduction_band_bottom_percent": {"Nb 4d": 64, "Se 4p": 27, "the rest": 9}, "shares_of_the_highest_filled_state_percent": {"Se 4p": 98, "Nb 4d": 1, "the rest": 1}, "shares_of_the_lowest_empty_state_percent": {"Nb 4d": 67, "Se 4p": 22, "the rest": 11}}, "structure": {"cell": {"a": 8.271, "b": 7.178, "c": 6.683}, "sites": [["Li", "2a", 0, 0.1556, 0], ["Li", "4b", 0.2461, 0.3272, 0.4938], ["Nb", "2a", 0, 0.8259, 0.4949], ["Se", "2a", 0, 0.1423, 0.6123], ["Se", "2a", 0, 0.8231, 0.1362], ["Se", "4b", 0.24, 0.6687, 0.6094]], "relaxed_in": "r²SCAN+rVV10", "starting_structure": "a calculated one from the Alexandria database"}, "ground_state": {"method": "r²SCAN+rVV10", "program": "our DFT code", "energy_above_hull_meV_per_atom": 59, "magnetic_order": "none"}, "notes_on_the_results": {"notes": ["Part of Nb 4d lies far down, among the s bands, which pull its lower mark down to −6.5 eV, and can pull its centre too, which comes out at −2.14 eV, so neither is given as a value."]}, "run_times": {"this_property": ["Our DFT code, r²SCAN+rVV10 single point with density of states (16 atoms, 48 k-points, 504-point k-mesh for the density of states): 54 s on 16 vCPUs (Intel Xeon)."]}}